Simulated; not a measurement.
{"formula": "W3MnIr4", "space_group": "I4/mmm", "property": "magnetic moments under pressure", "method": {"name": "r²SCAN, from cells of slightly less and more volume with the shape and atoms relaxed, at 0 K", "program": "dft", "known_error": "In our tests of r²SCAN on three strongly magnetic metals, the net moment's fall with pressure was within 12% of the measured one in two of them, but three times too small in YFe₂, and in 29 crystals whose d ln m/d ln V was 1 or more, another meta-GGA found no magnetic order in half, and typically differed by a factor of two in the rest."}, "notes": ["The values leave out spin–orbit coupling.", "The remaining notes are on the crystal's structure and ground state.", "r²SCAN can give a metal moments that are too large, or that the real one lacks, and can choose the wrong order."], "values": {"log_moment_slope_with_log_volume": 1.39, "hydrostatic_bulk_modulus_GPa": 316}, "structure": {"cell": {"a": 3.909, "c": 15.265}, "sites": [["W", "2a", 0, 0, 0], ["W", "4e", 0, 0, 0.2541], ["Mn", "2b", 0, 0, 0.5], ["Ir", "8g", 0, 0.5, 0.1231]], "relaxed_in": "r²SCAN", "starting_structure": "a calculated one from the Alexandria database"}, "ground_state": {"method": "r²SCAN", "program": "dft", "energy_above_hull_meV_per_atom": 55, "magnetic_order": "antiferromagnetic"}, "notes_on_the_results": {"notes": ["With 2% less and more volume (steps of 0.02 in ln V), and the shape and atoms relaxed, in the same magnetic order, the pressure changes by +6.62 and −6.02 GPa, which is a bulk modulus of 316 GPa. Each 1% of volume changes a by 0.35% and c by 0.29%.", "The integral of the spin density's size, which is 0.51 μB per atom, changes by −2.86% when squeezed and by +2.69% when stretched, so d ln m/d ln V is 1.39."]}, "run_times": {"this_property": ["r²SCAN relaxation in a fixed cell, 6 runs (16 atoms, 400 k-points, spin-polarised): from 23 s (1 step) to 80 s (3 steps) on 16 vCPUs, summing to 4.2 min."]}}